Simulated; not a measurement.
{"formula": "Zr3P", "space_group": "P4_2/n", "property": "surface energy and work function", "of": {"face": "(0 0 1)", "termination": "P (out of ZrP), with Zr (out of ZrP) at 0.36 Å, Zr at 1.34 Å, Zr at 1.46 Å, Zr at 1.63 Å, Zr at 1.75 Å and ZrP at 2.71 Å beneath it as cut"}, "method": {"name": "r²SCAN on a slab", "program": "dft", "known_error": "In our r²SCAN tests, work functions were 0.2 eV too low on average and up to 0.7 (37 faces of 16 crystals), and five elements' mean surface energies within 21% of measurement; compounds' are untested."}, "notes": ["The surface stress is rough: in our test on one face of a metal, it went from 0.8 to 1.9 N/m with the mesh and the thickness.", "The cut isn't flat, but goes round some atoms.", "The cut breaks 34.0 Zr–Zr (3.00 to 3.68 Å) and 17.0 Zr–P (2.73 to 2.86 Å) bonds per nm², for the two new faces together.", "The slab is bare and stoichiometric. A learned potential (PET-OMat) chose its cut and starting positions, from which r²SCAN relaxed it. A reconstruction may have been missed, and no other thickness was tried."], "caution": "The crystal's structure or ground state is in some doubt; see the notes after the results.", "values": {"surface_energy_J_per_m2": 1.88, "work_function_eV": 3.75, "tensile_surface_stress_averaged_over_directions_N_per_m": 2.2, "outer_atoms_move_out_from_slab_middle_A": {"P": -0.17}}, "structure": {"origin_choice": 2, "cell": {"a": 10.842, "c": 5.372}, "sites": [["Zr", "8g", 0.0347, 0.5705, 0.2348], ["Zr", "8g", 0.1131, 0.2222, 0.029], ["Zr", "8g", 0.1425, 0.6654, 0.7118], ["P", "8g", 0.0438, 0.2086, 0.5377]], "relaxed_in": "r²SCAN", "starting_structure": "a calculated one from the Materials Project", "slab": {"atoms": 64, "thickness_A": 10.7, "surface_cell": {"a": 10.84, "b": 10.84, "gamma": 90.0}}}, "ground_state": {"method": "r²SCAN", "program": "dft", "energy_above_hull_meV_per_atom": 0, "magnetic_order": "none"}, "notes_on_the_results": {"notes": ["Another cut of this face gives 1.87 J/m².", "The remaining notes are on the crystal's structure and ground state.", "Learned potentials relaxed some other structures of this formula and put them higher, and DFT didn't calculate them, so one may still be lower."]}, "run_times": {"this_property": ["The learned potential PET-OMat, first guess at the structure, which DFT may not use (32 atoms): 11 s on 4 vCPUs (AMD EPYC).", "The learned potential PET-OMat, screening and relaxations of candidate slabs, 4 runs: from 42 s (at most 112 atoms, 1 face) to 2.6 min (at most 112 atoms, 12 faces) on 16 vCPUs, summing to 6.7 min.", "r²SCAN relaxation in a fixed cell, 3 runs (cell with vacuum): from 37 s (32 atoms, 28 k-points, 6 steps) to 90 s (64 atoms, 16 k-points, 6 steps) on 16 vCPUs (AMD EPYC), summing to 3.6 min.", "r²SCAN relaxation in a fixed cell, 2 runs (cell with vacuum, 6 steps): 5 s (32 atoms, 28 k-points) and 6 s (64 atoms, 16 k-points) on one H100 GPU.", "r²SCAN single point, 3 runs (cell with vacuum): from 29 s (32 atoms, 55 k-points) to 78 s (64 atoms, 25 k-points) on 16 vCPUs, summing to 2.7 min.", "r²SCAN single point, 5 runs: from 1.7 min (32 atoms, 325 k-points) to 4.2 min (32 atoms, 330 k-points) on 4 vCPUs (Intel Xeon), summing to 14 min.", "Together these used 4.4 vCPU-hours and 11 s of an H100.", "These runs were for 5 cuts of its faces together."]}}